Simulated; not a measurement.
{"formula": "Ti2TaIr", "space_group": "P4_2/mmc", "property": "magnetic ground state among collinear orders", "method": {"name": "r²SCAN", "program": "dft", "known_error": "On metals with no moment on V to Ni or in an f shell in our tests, it told rightly whether a magnet has a net moment or is an antiferromagnet in 4 of 7, gave moments to 7 of 18 that have no magnetic order, and made weak magnets' moments several times too large. Its competing phases and elements may have used any of our builds. Put on one zero, their energies agreed within 0.13 meV per atom in nine of ten, but about one magnetic run in fifty ended in another state."}, "notes": ["The moments are spins alone, and a site's is that within a sphere whose radius is about 0.4 of its atom's shortest bond.", "The values with spin–orbit coupling rest on a further run, with no atom moved and the spins started along c. All the others leave it out."], "caution": "Some of these results are doubtful; see the notes after them.", "values": {"magnetic_order": "antiferromagnetic", "kind_of_order_is_decided_in_this_method": false, "net_moment_μB_per_formula_unit": 0.0, "site_moments_μB": {"Ti": [0.33, -0.33]}, "with_spin_orbit": {"sizes_of_spin_moments_μB": {"Ti": 0.33}}, "without_it_on_the_same_k_points": {"sizes_of_spin_moments_μB": {"Ti": 0.33}}, "list_of_orders": [{"order": "the ground state's order (spins opposed in none of the Ti–Ti pairs at 2.52 Å and all at 3.11 Å)", "energy_meV_per_magnetic_atom": -4.7}, {"order": "spins opposed in none of the Ti–Ti pairs at 2.52 Å and half at 3.11 Å", "energy_meV_per_magnetic_atom": -1.0}, {"order": "parallel spins", "energy_meV_per_magnetic_atom": 0}, {"order": "spins opposed in half of the Ti–Ti pairs at 2.52 Å and all at 3.11 Å", "energy_meV_per_magnetic_atom": 2.4}]}, "structure": {"cell": {"a": 5.032, "c": 5.088}, "sites": [["Ti", "4j", 0.2505, 0, 0], ["Ta", "2f", 0.5, 0.5, 0.25], ["Ir", "2c", 0, 0.5, 0]], "relaxed_in": "r²SCAN", "starting_structure": "a calculated one from the Open Quantum Materials Database"}, "ground_state": {"method": "r²SCAN", "program": "dft", "energy_above_hull_meV_per_atom": 0}, "notes_on_the_results": {"notes": ["By their coarse meshes of k-points, the list's energies can be several meV off.", "The magnetic order is undecided, since the lowest states are too close to rank with confidence. One of them has a net moment of 0.7 μB per formula unit, and the values are for another. Spins are parallel out to 2.52 Å, and opposed in all of the Ti–Ti pairs at 3.11 Å. The spins form alternating (001) layers, 2.5 Å apart. DFT often gives a metal weak moments that the real one lacks, so this one's may not be real.", "This is the lowest state found from 12 collinear starts. The list's distances and energies, per Ti, are from rougher runs with fewer k-points, on the structure relaxed from parallel spins. With the full k-points, and relaxed only where that promised a gain, this state lies 3.3 meV per Ti below parallel spins. Relaxing this order promised next to no gain, so its structure is the one to which the parallel start relaxed. The list leaves out further states, from +6.5 up."]}}